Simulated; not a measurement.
{"formula": "CH6ClNO", "space_group": "Pbcm", "property": "band gap", "method": {"name": "HSE06, without phonons or spin–orbit coupling, but for the values that name the coupling", "program": "dft", "known_error": "In our tests on crystals of molecules or rare-gas atoms, HSE06's gap was 2 to 4.6 eV narrower than our G₀W₀'s and 3.8 narrower than one measured band gap, though 0.3 above one edge of absorption."}, "structure": {"cell": {"a": 7.587, "b": 8.61, "c": 5.93}, "sites": [["C", "4d", 0.1677, 0.1172, 0.25], ["H", "4d", 0.1872, 0.7504, 0.25], ["H", "4d", 0.2715, 0.2046, 0.25], ["H", "8e", 0.0872, 0.1257, 0.0987], ["H", "8e", 0.3277, 0.5497, 0.6046], ["O", "4d", 0.1189, 0.8501, 0.25], ["N", "4d", 0.2524, 0.9641, 0.25], ["Cl", "4d", 0.3574, 0.576, 0.25]], "relaxed_in": "r²SCAN+rVV10", "starting_structure": "a measured one from the Crystallography Open Database"}, "values": {"band_gap_eV": 6.91, "gap_type": "direct", "valence_top_at": "Γ", "conduction_bottom_at": "Γ", "least_direct_gap_eV": 6.91, "band_gap_with_spin_orbit_eV": 6.9}, "ground_state": {"method": "r²SCAN+rVV10", "program": "dft", "energy_above_hull_meV_per_atom": 302, "band_gap_eV": 5.95, "magnetic_order": "none"}, "notes_on_the_results": {"notes": ["The gap with spin–orbit coupling is HSE06's, less the 0.01 eV that the coupling takes from the gap in r²SCAN on this structure.", "The remaining notes are on the crystal's structure and ground state.", "Its volume ends 5% smaller than in the measured structure from which it began. The calculation leaves out thermal and zero-point expansion."]}, "run_times": {"this_property": ["HSE06 single point with band energies (40 atoms, 16 k-points, bands at 1 k-point): 20 s on 16 vCPUs (Intel Xeon).", "r²SCAN single point (40 atoms, 24 k-points): 11 s on 4 vCPUs (Intel Xeon).", "r²SCAN single point (40 atoms, 120 k-points): 27 s on 16 vCPUs (Intel Xeon).", "r²SCAN single point with band energies, 2 runs (40 atoms, 24 k-points): 7 s (bands at 52 k-points) and 7 s (bands at 15 k-points) on 16 vCPUs (Intel Xeon).", "r²SCAN+SOC single point with band energies (40 atoms, 24 k-points, with a search for the band edges over many further k-points): 19 s on 16 vCPUs (Intel Xeon).", "Together these used 22 vCPU-minutes.", "Of these, the runs added for a study of the band edges with spin–orbit coupling (methods run: r²SCAN, r²SCAN+SOC) used 17 vCPU-minutes.", "A calculation may also rest on runs that weren't added for it."]}}